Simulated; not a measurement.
{"material": "amorphous SiO₂/largely crystalline HfO₂ with an oxide layer of 75% B and 25% Lu", "family": "dipole layers between amorphous silica and largely crystalline hafnia", "design": {"dopant": "Lu", "codopant": "B", "share": 75}, "added_cations_1e14_per_cm2": {"B": 5.44, "Lu": 1.81}, "method": "Learned potentials made this structure. NEP89 quenched the two films, and PET-MAD relaxed them, and then, with every mass set to 25 u, melted the middle of the stack at 5000 K, held it at 3200 K for 4.5 ps, cooled it to 1400 K in 9 ps and then to 100 K, and relaxed it. r²SCAN at 500 eV (PAW, Γ point, dipole correction) then relaxed it for up to 12 steps, towards 0.12 eV/Å. Atoms tagged 0 stayed where the potentials put them, and those tagged 2 moved as one body. The undoped stacks' and crystalline oxides' values were calculated beforehand in the DFT code, with the same PAW files. A threshold shift is the vacuum step of a blank, which is the same stack with a layer of HfO₂, less this stack's.", "check_against_measurements": "This method missed its check: for six elements, differences between mean shifts were 0.32 V off, where 0.25 was allowed and predicting no change gives 0.44. That supports a large change's direction, and not its size. The other quantities are unchecked. No measured shift was compared for B. No measured shift was compared for Lu.", "limits": "There is no silicon channel, gate metal or fixed charge, and the layer was put at the interface by hand. The potentials have no explicit long-range electrostatics. PET-MAD's energies favour large dipoles more than r²SCAN's do, so it probably exaggerates differences between layers. The slab's free faces can set its gap. The melt's height is fixed by an assumed volume for each oxide, which the added thickness mostly repeats.", "note": "This is one small glass. Its step scatters from glass to glass by 0.6 to 1.2 V, depending on the layer, so only the mean of many is a prediction. A state's shares are as the DFT code divides it among the atoms, and another division would give other shares.", "zero_of_the_shifts": "The blank only adds HfO₂ to HfO₂, which should shift nothing, yet its vacuum step lies 0.26 ± 0.05 V from that of the stack with no layer, for an unknown cause. So the zero of these shifts is unsure by about that much, and those from the blank were mostly more negative than the measured ones. This layer's mean shift is negative from the blank and positive from the stack with no layer, so the calculation doesn't show which way it moves a threshold.", "threshold_shift_of_all_cells_V": {"mean": -0.133, "standard_error": 0.079, "cells": 128, "mean_from_the_stack_with_no_layer": 0.132}, "r2SCAN": {"vacuum_step_hafnia_less_silica_eV": -1.1, "slab_gap_eV": 3.848, "highest_filled_state_shares": {"O": 0.94, "Si": 0.0, "Hf": 0.03, "B": 0.0, "Lu": 0.02}, "lowest_empty_state_shares": {"O": 0.4, "Si": 0.0, "Hf": 0.6, "B": 0.0, "Lu": 0.0}, "threshold_shift_V": 0.094, "largest_force_left_eV_per_angstrom": 1.728, "dopants": {"B": {"effective_coordination_number": 2.79, "oxygen_bond_angstrom": 1.356, "share_of_its_oxygens_on_Si": 0.38, "share_of_its_oxygens_on_Hf": 0.44}, "Lu": {"effective_coordination_number": 4.63, "oxygen_bond_angstrom": 2.181, "share_of_its_oxygens_on_Si": 0.44, "share_of_its_oxygens_on_Hf": 0.33}}, "Si_O_Si_bridges": 43, "oxygens_on_one_Si": 10, "O_O_bonds": 0}, "structure_from_the_learned_potentials": {"cell_angstrom": [10.5, 10.5, 29.0], "elements": "O Si O Si O O O O O O Si O Si O O O O Si O Si O O O Si O O Si O O O O Si Si Si O O Si O Si O O O O O O O Si Si Si O Si O Si Si O Si O O O O Si O Si Si O O O O O O Si O O Hf O O Hf Hf Hf Hf O Hf O O Hf O Hf Hf Hf Hf O Hf O O O Hf O O Hf Hf O O O O O O O O O O O Hf Hf O O O O O Hf O Hf Hf O Hf Hf O O O Hf O O O O O O O Hf O O O O O O O O O O O O B O O O O O B B Lu O O B Lu B B", "tags": "01110011101001001010010001100110000011100011000111010000011110111111101121121222211212222111122112211222212212121121222121121112222112111112121111111111111111111111", "positions_angstrom": [[3.092, 1.121, 7.696], [10.273, 8.691, 13.124], [5.357, 6.05, 9.763], [6.651, 10.326, 10.614], [2.183, 6.984, 5.904], [3.866, 6.94, 7.945], [0.901, 1.241, 14.006], [10.245, 6.968, 10.624], [2.449, 0.475, 12.066], [9.058, 6.115, 8.614], [1.946, 9.737, 11.183], [5.565, 9.463, 7.537], [1.804, 0.98, 8.661], [0.263, 4.603, 9.601], [3.583, 2.873, 5.881], [0.832, 9.074, 6.543], [5.516, 2.89, 13.323], [8.568, 6.41, 7.103], [5.025, 10.03, 10.771], [7.041, 9.083, 8.099], [3.903, 4.361, 8.178], [10.047, 0.82, 16.195], [1.005, 6.893, 8.216], [4.42, 4.039, 6.664], [9.868, 6.897, 6.214], [7.273, 0.066, 12.041], [5.428, 3.64, 11.762], [9.535, 0.22, 5.535], [8.294, 2.97, 8.164], [1.764, 10.215, 9.647], [3.14, 8.612, 11.213], [8.001, 0.454, 6.067], [0.483, 0.132, 6.269], [3.167, 1.306, 6.09], [6.786, 10.088, 5.33], [8.024, 4.979, 6.48], [2.521, 3.573, 10.522], [5.499, 5.202, 12.188], [10.294, 3.876, 10.999], [7.524, 7.674, 7.345], [7.779, 2.079, 5.889], [0.487, 0.898, 7.716], [7.137, 9.04, 9.7], [7.557, 6.474, 11.145], [7.997, 10.326, 7.597], [5.934, 3.531, 6.871], [3.774, 6.914, 6.3], [7.827, 2.555, 9.761], [2.404, 0.759, 13.666], [0.53, 9.238, 11.789], [7.532, 3.424, 6.813], [4.002, 3.184, 11.144], [3.947, 5.738, 9.052], [5.308, 9.598, 5.94], [4.627, 8.132, 5.589], [0.841, 7.464, 6.692], [4.285, 0.281, 5.523], [6.699, 3.34, 10.767], [2.008, 2.396, 9.501], [9.548, 9.87, 13.954], [9.939, 0.846, 14.565], [4.343, 5.45, 5.836], [0.014, 6.16, 9.26], [5.957, 6.439, 11.22], [9.241, 2.686, 10.586], [9.49, 4.914, 11.97], [1.274, 3.538, 11.615], [2.806, 5.202, 10.123], [7.068, 1.125, 9.693], [1.712, 0.873, 5.458], [9.084, 6.47, 11.664], [8.768, 1.83, 14.142], [3.85, 3.078, 21.664], [6.706, 8.197, 18.441], [2.296, 7.456, 15.807], [9.05, 8.324, 23.618], [1.581, 8.123, 17.767], [10.347, 3.073, 23.246], [2.436, 8.325, 22.146], [5.099, 3.073, 23.248], [6.57, 10.073, 21.856], [6.852, 1.502, 18.255], [1.766, 10.18, 18.266], [9.099, 6.572, 21.661], [9.234, 10.023, 19.621], [9.05, 1.326, 23.618], [10.347, 6.572, 23.246], [10.348, 10.072, 23.247], [7.684, 1.323, 22.143], [1.54, 4.852, 18.471], [2.577, 8.281, 20.026], [4.004, 2.888, 19.532], [2.722, 1.402, 20.0], [9.099, 10.072, 21.661], [3.801, 8.326, 23.622], [7.029, 4.855, 18.114], [2.542, 1.837, 16.348], [3.8, 4.83, 23.622], [2.434, 4.826, 22.147], [4.007, 6.839, 19.579], [3.292, 3.588, 17.687], [0.991, 4.823, 23.669], [3.8, 1.326, 23.621], [9.05, 4.825, 23.619], [1.322, 6.575, 21.858], [8.184, 3.098, 17.917], [9.101, 3.074, 21.66], [6.244, 8.322, 23.666], [3.647, 8.828, 17.626], [6.572, 3.073, 21.858], [10.277, 1.192, 19.228], [5.098, 10.072, 23.248], [0.929, 1.28, 17.44], [7.995, 8.22, 20.075], [6.243, 1.323, 23.669], [7.71, 10.074, 18.355], [1.321, 3.074, 21.859], [1.322, 10.075, 21.858], [7.685, 4.823, 22.143], [7.9, 1.474, 20.044], [2.434, 1.325, 22.147], [9.47, 6.607, 19.493], [10.404, 8.461, 19.232], [7.684, 8.324, 22.143], [3.572, 10.024, 19.322], [2.976, 4.731, 20.012], [6.13, 9.005, 16.67], [3.85, 10.074, 21.663], [5.098, 6.572, 23.247], [6.571, 6.573, 21.856], [3.85, 6.576, 21.662], [8.045, 4.84, 19.927], [3.34, 2.092, 13.719], [0.992, 8.324, 23.67], [0.393, 8.655, 16.23], [5.818, 3.379, 18.841], [9.454, 3.09, 19.523], [5.636, 6.294, 18.54], [8.088, 6.666, 18.001], [0.992, 1.323, 23.67], [2.804, 6.404, 18.104], [6.243, 4.822, 23.668], [4.965, 1.012, 18.849], [6.632, 5.014, 16.067], [5.122, 6.705, 14.975], [5.789, 10.028, 14.636], [9.147, 7.554, 12.846], [0.108, 4.808, 19.937], [0.489, 3.216, 17.958], [6.258, 10.149, 15.902], [5.316, 7.84, 11.692], [4.377, 3.192, 15.528], [6.679, 0.9, 16.301], [0.924, 7.942, 13.967], [2.943, 10.04, 14.532], [4.364, 2.74, 14.223], [5.869, 5.852, 15.489], [6.92, 1.124, 13.735], [5.183, 8.579, 19.696], [0.326, 6.341, 17.951], [3.388, 2.857, 16.485], [4.106, 8.6, 15.506], [1.162, 8.031, 15.295], [4.492, 8.843, 11.212]]}, "structure_after_r2SCAN": {"cell_angstrom": [10.5, 10.5, 29.0], "elements": "O Si O Si O O O O O O Si O Si O O O O Si O Si O O O Si O O Si O O O O Si Si Si O O Si O Si O O O O O O O Si Si Si O Si O Si Si O Si O O O O Si O Si Si O O O O O O Si O O Hf O O Hf Hf Hf Hf O Hf O O Hf O Hf Hf Hf Hf O Hf O O O Hf O O Hf Hf O O O O O O O O O O O Hf Hf O O O O O Hf O Hf Hf O Hf Hf O O O Hf O O O O O O O Hf O O O O O O O O O O O O B O O O O O B B Lu O O B Lu B B", "tags": "01110011101001001010010001100110000011100011000111010000011110111111101121121222211212222111122112211222212212121121222121121112222112111112121111111111111111111111", "positions_angstrom": [[3.092, 1.121, 7.696], [10.736, 8.598, 13.269], [5.302, 6.198, 9.869], [7.044, 10.271, 10.775], [2.183, 6.984, 5.904], [3.866, 6.94, 7.945], [1.944, 0.863, 14.622], [10.202, 7.066, 10.613], [2.572, 0.518, 12.07], [9.058, 6.115, 8.614], [2.147, 9.761, 11.168], [5.565, 9.463, 7.537], [1.804, 0.98, 8.661], [0.298, 4.68, 9.663], [3.583, 2.873, 5.881], [0.832, 9.074, 6.543], [6.186, 2.565, 12.765], [8.568, 6.41, 7.103], [5.465, 10.074, 11.31], [7.041, 9.083, 8.099], [3.903, 4.361, 8.178], [10.787, 0.772, 16.416], [1.005, 6.893, 8.216], [4.42, 4.039, 6.664], [9.868, 6.897, 6.214], [8.125, -0.123, 11.97], [5.607, 3.563, 11.479], [9.535, 0.22, 5.535], [8.294, 2.97, 8.164], [1.799, 10.227, 9.659], [3.404, 8.723, 11.065], [8.001, 0.454, 6.067], [0.483, 0.132, 6.269], [3.167, 1.306, 6.09], [6.786, 10.088, 5.33], [8.024, 4.979, 6.48], [2.581, 3.547, 10.516], [5.601, 5.049, 12.144], [10.37, 3.931, 11.053], [7.524, 7.674, 7.345], [7.779, 2.079, 5.889], [0.487, 0.898, 7.716], [7.168, 9.005, 9.69], [7.608, 6.596, 11.378], [7.997, 10.326, 7.597], [5.934, 3.531, 6.871], [3.774, 6.914, 6.3], [7.934, 2.582, 9.718], [3.201, 0.574, 13.579], [0.837, 9.135, 11.854], [7.532, 3.424, 6.813], [4.106, 3.134, 11.031], [3.947, 5.738, 9.052], [5.308, 9.598, 5.94], [4.627, 8.132, 5.589], [0.841, 7.464, 6.692], [4.285, 0.281, 5.523], [6.751, 3.557, 10.33], [1.999, 2.396, 9.498], [10.204, 9.842, 14.176], [10.767, 0.773, 14.796], [4.343, 5.45, 5.836], [-0.005, 6.214, 9.28], [5.993, 6.426, 11.343], [9.286, 2.762, 10.64], [9.586, 4.984, 12.025], [1.351, 3.54, 11.633], [2.837, 5.179, 10.135], [7.228, 1.13, 9.871], [1.712, 0.873, 5.458], [9.181, 6.556, 11.783], [9.89, 1.876, 14.0], [5.654, 2.756, 21.218], [8.418, 7.834, 17.934], [3.358, 7.392, 15.35], [10.855, 8.003, 23.172], [3.206, 7.883, 17.46], [12.152, 2.752, 22.801], [4.24, 8.004, 21.7], [6.904, 2.752, 22.802], [8.375, 9.752, 21.41], [8.646, 1.174, 17.769], [3.3, 9.897, 18.067], [10.904, 6.251, 21.215], [10.91, 9.679, 19.18], [10.854, 1.005, 23.172], [12.152, 6.251, 22.8], [12.153, 9.751, 22.801], [9.489, 1.002, 21.697], [3.253, 4.508, 17.975], [4.323, 7.957, 19.531], [5.774, 2.543, 19.09], [4.521, 1.082, 19.609], [10.904, 9.751, 21.215], [5.606, 8.005, 23.176], [8.758, 4.526, 17.648], [4.178, 1.249, 16.198], [5.605, 4.509, 23.176], [4.239, 4.505, 21.701], [5.699, 6.452, 19.124], [4.958, 3.199, 17.271], [2.796, 4.502, 23.223], [5.605, 1.005, 23.175], [10.855, 4.504, 23.173], [3.127, 6.254, 21.412], [9.919, 2.856, 17.477], [10.905, 2.752, 21.214], [8.048, 8.001, 23.22], [5.122, 8.757, 16.947], [8.377, 2.752, 21.412], [11.96, 0.862, 18.843], [6.903, 9.751, 22.802], [2.364, 0.771, 16.953], [9.69, 7.842, 19.627], [8.047, 1.002, 23.223], [9.252, 9.702, 18.056], [3.126, 2.752, 21.413], [3.126, 9.754, 21.412], [9.49, 4.502, 21.697], [9.629, 1.17, 19.591], [4.239, 1.004, 21.701], [11.165, 6.245, 19.05], [12.099, 8.092, 18.924], [9.489, 8.003, 21.697], [5.27, 9.765, 18.783], [4.713, 4.439, 19.531], [7.84, 8.528, 16.142], [5.654, 9.753, 21.217], [6.903, 6.251, 22.801], [8.375, 6.252, 21.41], [5.655, 6.255, 21.216], [9.784, 4.539, 19.495], [4.067, 1.947, 13.588], [2.797, 8.002, 23.224], [1.835, 8.892, 16.161], [7.575, 3.03, 18.401], [11.206, 2.766, 19.061], [7.386, 5.902, 18.257], [9.82, 6.31, 17.503], [2.797, 1.002, 23.225], [4.529, 6.137, 17.574], [8.047, 4.501, 23.223], [6.66, 0.719, 18.268], [8.02, 4.752, 15.682], [6.283, 6.314, 14.702], [6.77, 9.892, 14.429], [9.527, 7.528, 13.043], [1.869, 4.47, 19.461], [2.233, 2.813, 17.493], [7.632, 9.743, 15.545], [5.362, 7.77, 12.04], [5.728, 2.669, 15.062], [8.199, 0.472, 15.904], [1.479, 7.866, 14.013], [3.96, 9.785, 13.989], [5.274, 2.383, 13.836], [7.16, 5.547, 15.174], [7.978, 1.083, 13.634], [6.793, 8.26, 19.023], [2.036, 6.044, 17.521], [4.926, 2.341, 16.187], [5.306, 8.339, 14.881], [2.193, 8.081, 15.119], [4.734, 8.901, 11.48]]}, "run_times": ["melt and quench of 2 cells with the learned potential PET-MAD, 64 runs (164 atoms): 1,990 to 3,538 s each on 4 vCPUs (AMD EPYC, Intel Xeon).", "r²SCAN relaxation, 128 runs (164 atoms): 103 to 1,039 s each on 16 vCPUs (AMD EPYC, Intel Xeon).", "HSE06 single point, 4 runs (164 atoms): 439 to 869 s each on 16 vCPUs (AMD EPYC, Intel Xeon)."]}